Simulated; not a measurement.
{"formula": "C19H13ClO", "space_group": "Pc", "property": "electric field gradients and quadrupole couplings", "method": {"name": "r²SCAN+rVV10", "program": "dft", "known_error": "In our tests on 74 crystals, 83 quadrupole couplings of various elements lay typically 10% from the measured ones, and within 25% four times in five, though small ones can be far off."}, "notes": ["The gradients are for atoms at rest. Vzz is the tensor's principal value of largest size. A coupling is the size of eQVzz/h, for the isotope's tabulated quadrupole moment Q (Stone, IAEA, INDC(NDS)-0833, 2021). A site's number counts its element's sites in the structure's order.", "Our tests had no ²H. Where water or a CH₃, NH₃ or NH₄ group turns, a measured coupling is an average, and can be far smaller.", "The remaining notes are on the crystal's structure and ground state.", "In a crystal of molecules, the gap in r²SCAN+rVV10 was typically 35 to 45% narrower than by G₀W₀ in our tests."], "values": {"sites": {"C1": {"Vzz_1e21_V_per_m2": 3.26, "asymmetry": 0.12}, "C2": {"Vzz_1e21_V_per_m2": 2.71, "asymmetry": 0.2}, "C3": {"Vzz_1e21_V_per_m2": 3.45, "asymmetry": 0.03}, "C4": {"Vzz_1e21_V_per_m2": 3.15, "asymmetry": 0.15}, "C5": {"Vzz_1e21_V_per_m2": 2.8, "asymmetry": 0.1}, "C6": {"Vzz_1e21_V_per_m2": 2.95, "asymmetry": 0.16}, "C7": {"Vzz_1e21_V_per_m2": 2.77, "asymmetry": 0.34}, "C8": {"Vzz_1e21_V_per_m2": 3.14, "asymmetry": 0.33}, "C9": {"Vzz_1e21_V_per_m2": 2.39, "asymmetry": 0.26}, "C10": {"Vzz_1e21_V_per_m2": -3.76, "asymmetry": 0.69}, "C11": {"Vzz_1e21_V_per_m2": 2.91, "asymmetry": 0.13}, "C12": {"Vzz_1e21_V_per_m2": 2.98, "asymmetry": 0.34}, "C13": {"Vzz_1e21_V_per_m2": 2.65, "asymmetry": 0.24}, "C14": {"Vzz_1e21_V_per_m2": 3.08, "asymmetry": 0.08}, "C15": {"Vzz_1e21_V_per_m2": 3.88, "asymmetry": 0.33}, "C16": {"Vzz_1e21_V_per_m2": 2.4, "asymmetry": 0.45}, "C17": {"Vzz_1e21_V_per_m2": 4.45, "asymmetry": 0.18}, "C18": {"Vzz_1e21_V_per_m2": 3.06, "asymmetry": 0.27}, "C19": {"Vzz_1e21_V_per_m2": 2.3, "asymmetry": 0.44}, "H1": {"Vzz_1e21_V_per_m2": 2.85, "asymmetry": 0.06, "isotope": "2H", "quadrupole_coupling_size_MHz": 0.197, "highest_NQR_line_MHz": 0.151}, "H2": {"Vzz_1e21_V_per_m2": 2.88, "asymmetry": 0.06, "isotope": "2H", "quadrupole_coupling_size_MHz": 0.199, "highest_NQR_line_MHz": 0.152}, "H3": {"Vzz_1e21_V_per_m2": 2.88, "asymmetry": 0.06, "isotope": "2H", "quadrupole_coupling_size_MHz": 0.199, "highest_NQR_line_MHz": 0.152}, "H4": {"Vzz_1e21_V_per_m2": 2.85, "asymmetry": 0.07, "isotope": "2H", "quadrupole_coupling_size_MHz": 0.197, "highest_NQR_line_MHz": 0.151}, "H5": {"Vzz_1e21_V_per_m2": 2.85, "asymmetry": 0.06, "isotope": "2H", "quadrupole_coupling_size_MHz": 0.197, "highest_NQR_line_MHz": 0.151}, "H6": {"Vzz_1e21_V_per_m2": 2.89, "asymmetry": 0.07, "isotope": "2H", "quadrupole_coupling_size_MHz": 0.2, "highest_NQR_line_MHz": 0.153}, "H7": {"Vzz_1e21_V_per_m2": 2.86, "asymmetry": 0.07, "isotope": "2H", "quadrupole_coupling_size_MHz": 0.198, "highest_NQR_line_MHz": 0.152}, "H8": {"Vzz_1e21_V_per_m2": 2.78, "asymmetry": 0.06, "isotope": "2H", "quadrupole_coupling_size_MHz": 0.192, "highest_NQR_line_MHz": 0.147}, "H9": {"Vzz_1e21_V_per_m2": 2.77, "asymmetry": 0.04, "isotope": "2H", "quadrupole_coupling_size_MHz": 0.191, "highest_NQR_line_MHz": 0.145}, "H10": {"Vzz_1e21_V_per_m2": 2.87, "asymmetry": 0.06, "isotope": "2H", "quadrupole_coupling_size_MHz": 0.198, "highest_NQR_line_MHz": 0.152}, "H11": {"Vzz_1e21_V_per_m2": 2.9, "asymmetry": 0.08, "isotope": "2H", "quadrupole_coupling_size_MHz": 0.2, "highest_NQR_line_MHz": 0.154}, "H12": {"Vzz_1e21_V_per_m2": 2.89, "asymmetry": 0.06, "isotope": "2H", "quadrupole_coupling_size_MHz": 0.2, "highest_NQR_line_MHz": 0.153}, "H13": {"Vzz_1e21_V_per_m2": 2.74, "asymmetry": 0.06, "isotope": "2H", "quadrupole_coupling_size_MHz": 0.189, "highest_NQR_line_MHz": 0.145}, "O": {"Vzz_1e21_V_per_m2": -17.2, "asymmetry": 0.1, "isotope": "17O", "quadrupole_coupling_size_MHz": 10.6, "highest_NQR_line_MHz": 3.18}, "Cl": {"Vzz_1e21_V_per_m2": 34.0, "asymmetry": 0.13, "Vzz_axis": "towards a neighbouring C", "isotope": "35Cl", "quadrupole_coupling_size_MHz": 67.1, "highest_NQR_line_MHz": 33.6}}}, "structure": {"cell": {"a": 11.837, "b": 7.906, "c": 7.394, "beta": 96.25}, "sites": [["C", "2a", 0, 0.0022, 0], ["C", "2a", 0.0212, 0.2855, 0.393], ["C", "2a", 0.0433, 0.4159, 0.8279], ["C", "2a", 0.1158, 0.0076, 0.0673], ["C", "2a", 0.1378, 0.2811, 0.4676], ["C", "2a", 0.1572, 0.421, 0.9037], ["C", "2a", 0.1833, 0.1312, 0.5506], ["C", "2a", 0.2045, 0.4295, 0.4677], ["C", "2a", 0.4667, 0.0911, 0.395], ["C", "2a", 0.5123, 0.0656, 0.9465], ["C", "2a", 0.5326, 0.2341, 0.435], ["C", "2a", 0.6215, 0.0825, 0.0345], ["C", "2a", 0.642, 0.2228, 0.5287], ["C", "2a", 0.6853, 0.0614, 0.5761], ["C", "2a", 0.7071, 0.3759, 0.5697], ["C", "2a", 0.8035, 0.3898, 0.6836], ["C", "2a", 0.8633, 0.447, 0.2052], ["C", "2a", 0.9543, 0.1397, 0.4128], ["C", "2a", 0.9762, 0.4406, 0.3145], ["H", "2a", 0.0102, 0.2974, 0.7712], ["H", "2a", 0.1503, 0.1202, 0.1365], ["H", "2a", 0.2073, 0.3063, 0.9069], ["H", "2a", 0.2719, 0.131, 0.607], ["H", "2a", 0.2929, 0.4236, 0.5255], ["H", "2a", 0.382, 0.1009, 0.3238], ["H", "2a", 0.4989, 0.3577, 0.394], ["H", "2a", 0.6571, 0.2058, 0.0694], ["H", "2a", 0.6749, 0.4902, 0.5], ["H", "2a", 0.7707, 0.0472, 0.6436], ["H", "2a", 0.8376, 0.2826, 0.7627], ["H", "2a", 0.8654, 0.1425, 0.3614], ["H", "2a", 0.9461, 0.1101, 0.0204], ["O", "2a", 0.8228, 0.3191, 0.1276], ["Cl", "2a", 0.4321, 0.248, 0.9004]], "relaxed_in": "r²SCAN+rVV10", "starting_structure": "a measured one from the Crystallography Open Database"}, "ground_state": {"method": "r²SCAN+rVV10", "program": "dft", "energy_above_hull_meV_per_atom": 203, "magnetic_order": "none"}, "notes_on_the_results": {"notes": ["Among the atoms of Cl, Vzz lies along 2 different directions.", "By Löwdin's projections, Cl's p orbital along the axis of Vzz holds 1.29 electrons, and the two across it 1.94 each on average. These counts move charge from anions to cations, so they compare only between sites with like neighbours, and to about 0.03 electron. In our tests such counts followed large changes of a gradient, but not always those of about 10%.", "The remaining notes are on the crystal's structure and ground state.", "Its volume ends 9% smaller than in the measured structure from which it began. The calculation leaves out thermal and zero-point expansion."]}, "run_times": {"this_property": ["r²SCAN+rVV10 single point with electric field gradients (68 atoms, 60 k-points): 47 s on 16 vCPUs (Intel Xeon).", "r²SCAN+rVV10 single point (68 atoms, 60 k-points): 65 s on 16 vCPUs (Intel Xeon).", "Together these used 30 vCPU-minutes."]}}